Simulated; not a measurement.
{"formula": "Ta9Te8", "space_group": "P1", "property": "electric field gradients and quadrupole couplings", "method": {"name": "r²SCAN", "program": "dft", "known_error": "In our tests on 74 crystals, 83 quadrupole couplings of various elements lay typically 10% from the measured ones, and within 25% four times in five, though small ones can be far off."}, "notes": ["The gradients are for atoms at rest. Vzz is the tensor's principal value of largest size. A coupling is the size of eQVzz/h, for the isotope's tabulated quadrupole moment Q (Stone, IAEA, INDC(NDS)-0833, 2021). A site's number counts its element's sites in the structure's order.", "Spin–orbit coupling is left out, which can move the gradients at and beside Ta and Te. In our tests it moved some heavy elements' by next to nothing, and Bi's in Bi₂Se₃ by over half."], "caution": "Some of these results are doubtful; see the notes after them.", "structure": {"cell": {"a": 7.668, "b": 7.539, "c": 7.64, "alpha": 105.39, "beta": 105.35, "gamma": 92.44}, "sites": [["Ta", "1a", 0, 0, 0], ["Ta", "1a", 0.0031, 0.04, 0.4405], ["Ta", "1a", 0.1734, 0.4042, 0.6153], ["Ta", "1a", 0.6614, 0.2372, 0.9195], ["Ta", "1a", 0.7065, 0.2511, 0.4831], ["Ta", "1a", 0.8663, 0.6437, 0.0689], ["Ta", "1a", 0.8774, 0.6124, 0.637], ["Ta", "1a", 0.934, 0.33, 0.2536], ["Ta", "1a", 0.959, 0.3189, 0.83], ["Te", "1a", 0.1342, 0.6906, 0.4263], ["Te", "1a", 0.186, 0.6782, 0.9629], ["Te", "1a", 0.2627, 0.1166, 0.8116], ["Te", "1a", 0.288, 0.1605, 0.3201], ["Te", "1a", 0.5646, 0.5199, 0.7417], ["Te", "1a", 0.6101, 0.5094, 0.2481], ["Te", "1a", 0.6844, 0.9648, 0.1238], ["Te", "1a", 0.7285, 0.9491, 0.6381]], "relaxed_in": "r²SCAN", "starting_structure": "a guess, made by putting other elements into another crystal's structure, and relaxing or resizing it with learned potentials"}, "values": {"sites": {"Ta1": {"Vzz_1e21_V_per_m2": -23.1, "asymmetry": 0.35, "Vzz_axis": "at 74° to its shortest bond (to Te)", "isotope": "181Ta", "quadrupole_coupling_size_MHz": 1767, "highest_NQR_line_MHz": 374}, "Ta2": {"Vzz_1e21_V_per_m2": -18.5, "asymmetry": 0.72, "Vzz_axis": "at 89° to its shortest bond (to Te)", "isotope": "181Ta", "quadrupole_coupling_size_MHz": 1419, "highest_NQR_line_MHz": 288}, "Ta3": {"Vzz_1e21_V_per_m2": 11.2, "asymmetry": 0.74, "Vzz_axis": "at 43° to its shortest bond (to Ta)", "isotope": "181Ta", "quadrupole_coupling_size_MHz": 858, "highest_NQR_line_MHz": 173}, "Ta4": {"Vzz_1e21_V_per_m2": 7.44, "asymmetry": 0.25, "Vzz_axis": "towards a neighbouring Te", "isotope": "181Ta", "quadrupole_coupling_size_MHz": 571, "highest_NQR_line_MHz": 122}, "Ta5": {"Vzz_1e21_V_per_m2": -7.19, "asymmetry": 0.24, "Vzz_axis": "towards a neighbouring Te", "isotope": "181Ta", "quadrupole_coupling_size_MHz": 551, "highest_NQR_line_MHz": 117}, "Ta6": {"Vzz_1e21_V_per_m2": -22.6, "asymmetry": 0.37, "Vzz_axis": "at 82° to its shortest bond (to Te)", "isotope": "181Ta", "quadrupole_coupling_size_MHz": 1729, "highest_NQR_line_MHz": 365}, "Ta7": {"Vzz_1e21_V_per_m2": -19.7, "asymmetry": 0.28, "Vzz_axis": "at 38° to its shortest bond (to Ta)", "isotope": "181Ta", "quadrupole_coupling_size_MHz": 1513, "highest_NQR_line_MHz": 322}, "Ta8": {"Vzz_1e21_V_per_m2": -38.9, "asymmetry": 0.59, "Vzz_axis": "at 36° to its shortest bond (to Ta)", "isotope": "181Ta", "quadrupole_coupling_size_MHz": 2978, "highest_NQR_line_MHz": 615}, "Ta9": {"Vzz_1e21_V_per_m2": -33.3, "asymmetry": 0.62, "Vzz_axis": "at 43° to its shortest bond (to Ta)", "isotope": "181Ta", "quadrupole_coupling_size_MHz": 2552, "highest_NQR_line_MHz": 525}, "Te1": {"Vzz_1e21_V_per_m2": -12.0, "asymmetry": 0.25}, "Te2": {"Vzz_1e21_V_per_m2": 6.44, "asymmetry": 0.61}, "Te3": {"Vzz_1e21_V_per_m2": -14.3, "asymmetry": 0.26}, "Te4": {"Vzz_1e21_V_per_m2": 11.0, "asymmetry": 0.82}, "Te5": {"Vzz_1e21_V_per_m2": -8.24, "asymmetry": 0.71}, "Te6": {"Vzz_1e21_V_per_m2": -11.9, "asymmetry": 0.56}, "Te7": {"Vzz_1e21_V_per_m2": 10.2, "asymmetry": 0.84}, "Te8": {"Vzz_1e21_V_per_m2": 11.6, "asymmetry": 0.71}}}, "ground_state": {"method": "r²SCAN", "program": "dft", "energy_above_hull_meV_per_atom": 71, "magnetic_order": "none"}, "notes_on_the_results": {"notes": ["By Löwdin's projections, Ta1's d orbitals hold 4.21 electrons, and dxy + dx²−y² − (dxz + dyz)/2 − dz² is −0.17, with z along the axis of Vzz; Ta8's d orbitals hold 4.15 electrons, and dxy + dx²−y² − (dxz + dyz)/2 − dz² is −0.17, with z along the axis of Vzz; Ta9's d orbitals hold 4.13 electrons, and dxy + dx²−y² − (dxz + dyz)/2 − dz² is −0.16, with z along the axis of Vzz. These counts move charge from anions to cations, so they compare only between sites with like neighbours, and to about 0.03 electron. A positive imbalance makes Vzz more positive, but uneven p orbitals, which aren't counted, often outweigh it.", "At Te1, Te2, Te3, Te4, Te5, Te6, Te7 and Te8, a coarser mesh of k-points may change the gradient by up to a quarter, or by 0.04 × 10²¹ V/m² where it is small.", "Where the asymmetry is near 1, Vzz's sign and axis say little."]}, "run_times": {"this_property": ["r²SCAN single point with electric field gradients, 2 runs (17 atoms): 60 s (245 k-points) and 1.8 min (486 k-points) on 16 vCPUs (AMD EPYC).", "r²SCAN single point (17 atoms, 245 k-points): 1.7 min on 16 vCPUs (AMD EPYC).", "Together these used 72 vCPU-minutes."]}}